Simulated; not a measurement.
{"formula": "InBr3", "space_group": "C2/m", "property": "relaxed structure and ground state", "method": {"name": "RPBE", "program": "dft", "in_general": "The crystal is relaxed with density functional theory in a plane-wave PAW code, using RPBE, a GGA functional, with spin. DFT starts from a learned potential's guess (PET-MAD or PET-OMat) where that lies near the starting structure, and from the starting structure too where the guess goes far. A few collinear magnetic orders are tried wherever a moment survives, and the relaxation keeps the starting symmetry unless such an order lowers it. All this is at 0 K, for perfectly ordered crystals, without zero-point energy, spin–orbit coupling, a Hubbard U or long-range dispersion forces."}, "caution": "Some of these results are doubtful; see the notes after them.", "structure": {"cell": {"a": 7.085, "b": 12.27, "c": 8.214, "beta": 105.37}, "sites": [["In", "4g", 0, 0.1667, 0], ["Br", "4i", 0.1968, 0, 0.2005], ["Br", "8j", 0.2562, 0.1823, 0.7997]], "relaxed_in": "RPBE", "starting_structure": "a measured one from the Crystallography Open Database", "before_relaxation": {"space_group": "C2/m", "cell": {"a": 6.646, "b": 11.641, "c": 6.633, "beta": 108.99}, "sites": [["In", "4g", 0, 0.1666, 0], ["Br", "4i", 0.2309, 0, 0.2462], ["Br", "8j", 0.2466, 0.1746, 0.7579]]}}, "values": {"volume_Å3_per_atom": 43.03, "density_g_per_cm3": 3.42, "formation_energy_eV_per_atom": -0.84, "band_gap_eV": 2.62, "least_direct_gap_eV": 2.67, "magnetic_order": "none"}, "measured": ["Measured at an unlisted temperature: a = 6.646 Å, b = 11.641 Å, c = 6.633 Å and β = 108.99° (Staffel and Meyer, Zeitschrift für anorganische und allgemeine Chemie 563, 27, 1988; COD 1539511). The relaxed volume is 41.9% larger. In the measured cell, the relaxed fractional coordinates put the farthest atom 0.31 Å from its measured place. One In atom's 6 nearest Br in the measured crystal lie at a mean of 2.66 Å, and in the relaxed one the same atoms lie at a mean of 2.76 Å. Either the calculation or the measurement may be at fault, since published coordinates are often much less sure than the cell."], "notes_on_the_results": {"notes": ["Relaxed InBr₃: space group C2/m, 8 atoms in the primitive cell, 43.03 Å³ per atom, 3.42 g/cm³", "Neighbours: In has 6 Br at 2.76 Å [InBr₆ octahedron, angles 84 to 96°]. Br1 has 2 In at 2.76 Å (96° apart). Br2 has 2 In at 2.76 Å (96° apart).", "The strongest bonds, judged by their lengths, form layers, and the shortest contact between those is Br–Br at 5.18 Å.", "Formation energy: −0.840 eV per atom, from tetragonal In (space group I4/mmm) and solid Br₂ (space group Cmce).", "Magnetism: no moments survive from a start with parallel spins.", "Band gap (RPBE): 2.62 eV, indirect, from a point near k = (0.11, 1, −0.11) to Γ. The least direct gap is 2.67 eV, at Γ. Here k is in the reciprocal axes of the conventional cell."], "on_the_method": {"caveats": ["Its layers, chains or molecules are all but unbound in this functional, so its volume probably depends on where the relaxation stopped."]}}, "run_times": {"this_calculation": ["RPBE single point (8 atoms, 32 k-points, spin-polarised): 13 s on 4 vCPUs (AMD EPYC).", "RPBE relaxation, 2 runs (8 atoms): 6 s (30 k-points, 2 steps) and 31 s (32 k-points, 12 steps) on 4 vCPUs (AMD EPYC).", "RPBE relaxation (8 atoms, 108 k-points, 2 steps): 5 s on 16 vCPUs (Intel Xeon).", "RPBE single point with band energies, 2 runs (8 atoms, 30 k-points): 12 s (bands at 77 k-points) and 14 s (bands at 28 k-points) on 4 vCPUs (AMD EPYC).", "Together these used 6.4 vCPU-minutes."]}}